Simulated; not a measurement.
{"formula": "La2MnCuAs2O2", "space_group": "P-4m2", "property": "magnetic moments under pressure", "method": {"name": "r²SCAN, from cells of slightly less and more volume with the shape and atoms relaxed, at 0 K", "program": "dft", "known_error": "In our tests of r²SCAN on three strongly magnetic metals, the net moment's fall with pressure was within 12% of the measured one in two of them, but three times too small in YFe₂, and in 29 crystals whose d ln m/d ln V was 1 or more, another meta-GGA found no magnetic order in half, and typically differed by a factor of two in the rest."}, "notes": ["The remaining notes are on the crystal's structure and ground state.", "r²SCAN can give a metal moments that are too large, or that the real one lacks, and can choose the wrong order."], "caution": "The crystal's structure or ground state is in some doubt; see the notes after the results.", "values": {"log_moment_slope_with_log_volume": 0.28, "hydrostatic_bulk_modulus_GPa": 76.5}, "structure": {"cell": {"a": 4.099, "c": 8.883}, "sites": [["La", "2g", 0, 0.5, 0.3636], ["Mn", "1a", 0, 0, 0], ["Cu", "1b", 0.5, 0.5, 0], ["As", "2g", 0, 0.5, 0.8411], ["O", "1c", 0.5, 0.5, 0.5], ["O", "1d", 0, 0, 0.5]], "relaxed_in": "r²SCAN", "starting_structure": "a calculated one from the Open Quantum Materials Database"}, "ground_state": {"method": "r²SCAN", "program": "dft", "energy_above_hull_meV_per_atom": 0, "magnetic_order": "ferromagnetic", "kind_of_order_is_decided_in_this_method": false}, "notes_on_the_results": {"notes": ["With 2% less and more volume (steps of 0.02 in ln V), and the shape and atoms relaxed, in the same magnetic order, the pressure changes by +1.59 and −1.47 GPa, which is a bulk modulus of 76.5 GPa. Each 1% of volume changes a by 0.21% and c by 0.59%.", "The integral of the spin density's size, which is 0.58 μB per atom, changes by −0.54% when squeezed and by +0.57% when stretched, so d ln m/d ln V is 0.28. The net moment doesn't change.", "The remaining notes are on the crystal's structure and ground state.", "The magnetic order is undecided, since the lowest states are too close to rank with confidence."]}, "run_times": {"this_property": ["r²SCAN relaxation in a fixed cell, 7 runs (8 atoms, 576 k-points, spin-polarised): from 14 s (2 steps) to 37 s (4 steps) on 16 vCPUs (AMD EPYC), summing to 2.8 min."]}}